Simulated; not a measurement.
{"formula": "Ba3ZnW2O9", "space_group": "C2", "property": "magnetic ordering temperature, exchange couplings and magnons", "method": {"name": "r²SCAN+U (U = 3 eV on W) fit to collinear orders' energies, with a classical Monte Carlo", "program": "The DFT code and UppASD 6.0.2", "known_error": "On oxides and fluorides with a U it was mostly too low, and came within a quarter of the measured ordering temperature for 7 of 9 in our first test but only 1 of 11 in a second, where it gave 0.1 to 2 times the measured one, and it was far too high for a ferromagnetic iodide."}, "notes": ["These values belong to the calculated collinear order, which may well not be the real one, and another order would have others.", "The couplings are from the energies of collinear orders, with the relaxed crystal held. 14 runs were made, in cells of up to 60 atoms. The k-meshes have 24 to 48 points.", "The model leaves out anisotropy, which can hold a collinear order against a small gain.", "The Curie–Weiss temperature is much rougher than an ordering temperature, and can have the wrong sign where couplings compete.", "A coupling's neighbours are the number of such pairs that an atom of its first site has, on average.", "With the same couplings, quantum spins S would have mean-field and Curie–Weiss temperatures (S + 1)/S times as large as these classical ones.", "With a U the couplings and magnons may still be too strong. Classical spins order too low, which can hide that in the temperature.", "The values leave out spin–orbit coupling.", "The remaining notes are on the crystal's structure and ground state.", "The gap in r²SCAN+U may be too narrow, but a U on Mo or W can also open a gap in a crystal that is really a metal.", "The magnetic orders were compared without spin–orbit coupling, which is strong on W, and can change which is lowest.", "r²SCAN+U can choose the wrong magnetic order, or give one to a crystal that really has none.", "A U can give moments to a compound with one d electron that really has none, as it does the metal SrVO₃, and VO₂, whose ions really pair.", "With a U, an order of the d orbitals can distort a crystal far more than it really does."], "caution": "Some of these results are doubtful; see the notes after them.", "values": {"neel_temperature_K": null, "mean_field_temperature_K": null, "curie_weiss_temperature_K": 13, "model_keeps_the_order": false, "magnon_bandwidth_meV": null, "mean_spins_with_what_they_induce_μB": {"W": 1.0}, "chief_couplings": [{"pair": "W–W", "distance_Å": 4.1, "neighbours": 2, "spins": "parallel", "J_meV": 5.1}, {"pair": "W–W", "distance_Å": 4.15, "neighbours": 1, "spins": "opposed", "J_meV": 8.2}, {"pair": "W–W", "distance_Å": 5.73, "neighbours": 2, "spins": "parallel", "J_meV": 0.6}, {"pair": "W–W", "distance_Å": 5.73, "neighbours": 2, "spins": "parallel", "J_meV": 0.15}, {"pair": "W–W", "distance_Å": 5.79, "neighbours": 2, "spins": "opposed", "J_meV": -8.4}, {"pair": "W–W", "distance_Å": 5.79, "neighbours": 2, "spins": "opposed", "J_meV": 0.09}]}, "structure": {"cell": {"a": 10.057, "b": 5.728, "c": 7.068, "beta": 90.81}, "sites": [["Ba", "2a", 0, 0, 0], ["Ba", "4c", 0.1667, 0.5058, 0.3411], ["Zn", "2b", 0, 0.9978, 0.5], ["W", "4c", 0.166, 0.5041, 0.8288], ["O", "2a", 0, 0.503, 0], ["O", "4c", 0.0869, 0.7494, 0.676], ["O", "4c", 0.0879, 0.2665, 0.6823], ["O", "4c", 0.1724, 0.0101, 0.3259], ["O", "4c", 0.2471, 0.7336, 0.0018]], "relaxed_in": "r²SCAN+U (U = 3 eV on W)", "starting_structure": "a calculated one from the Alexandria database"}, "ground_state": {"method": "r²SCAN+U", "program": "dft", "energy_above_hull_meV_per_atom": 46, "magnetic_order": "antiferromagnetic"}, "notes_on_the_results": {"notes": ["They are fitted to E = −Σ J e·e over pairs of unit vectors, so a positive J favours parallel spins. There are 7 couplings, out to 5.8 Å, which take in those of longer bonds. Of the couplings, 1 is too small to tell from none, and taken as none. The fit misses the energies by 0.09 meV per spin, where those energies span 28 meV per spin.", "All of one atom's couplings add up to: W +20.1 meV. In such a sum each counts as positive where it favours this order. In the model, parallel spins lie 8.4 meV per spin above this order, with the structure held.", "Cooled in UppASD, the model ends in a spiral or canted state, 0.44 meV per spin below this order. That gain is 4.2% of the cooled state's energy. In that state the W–W pairs at 4.10 Å that are parallel in this order have a mean cosine of +0.61, and the W–W pairs at 4.15 Å that are opposed in this order have a mean cosine of −0.13.", "In a classical Monte Carlo (UppASD) the cooled state orders at 30 K, against 81 K in mean field. Since that state isn't the collinear order that was calculated, neither of its temperatures is given as a value.", "The remaining notes are on the crystal's structure and ground state.", "The crystal's relaxation began in space group P-3m1 with 15 atoms in the primitive cell, and didn't keep that symmetry.", "The lowest calculated mixture of competing phases rests on the fitted energy of W, with which that metal's compounds are usually off by 0.1 eV for each of its atoms, and seldom by over 0.3. Alloys and other metal-rich compounds of W are left out in r²SCAN+U, and one of them might lower the mixture."]}, "run_times": {"this_property": ["r²SCAN+U single point, 14 runs (spin-polarised): from 14 s (30 atoms, 48 k-points) to 74 s (60 atoms, 36 k-points) on 16 vCPUs (AMD EPYC), summing to 9.7 min.", "UppASD, classical Heisenberg Monte Carlo temperature scan with the model's ground state (4 spins and 22 couplings per cell, supercells of some thousands of spins): 32 s on 16 vCPUs (AMD EPYC).", "Together these used 2.7 vCPU-hours."]}}